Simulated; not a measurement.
{"formula": "Mg8RuSn2", "space_group": "Immm", "property": "Mössbauer parameters", "of": {"nucleus": "119Sn"}, "method": {"name": "r²SCAN", "program": "dft", "known_error": "In our tests its isomer shifts missed 27 measured ones by 0.12 mm/s on average, and its splittings were typically a quarter off, and too large for tin(II)."}, "notes": ["The parameters are for atoms at rest. Velocities are for the γ ray of 23.87 keV. The splitting has the sign of eQVzz, for the excited level's tabulated quadrupole moment Q of −132 mb (Stone, IAEA, INDC(NDS)-0833, 2021).", "The isomer shift is against CaSnO₃ or SnO₂, from the density at the nucleus by a straight line that is fitted to the measured shifts of 27 sites. How well it ranks similar crystals hasn't been tested.", "Spin–orbit coupling is left out, which can move the gradients at and beside Sn. In our tests it moved some heavy elements' by next to nothing, and Bi's in Bi₂Se₃ by over half."], "structure": {"cell": {"a": 4.637, "b": 7.127, "c": 14.142}, "sites": [["Mg", "4g", 0, 0.2313, 0], ["Mg", "4i", 0, 0, 0.1689], ["Mg", "8l", 0, 0.2405, 0.3653], ["Ru", "2b", 0, 0.5, 0.5], ["Sn", "4j", 0.5, 0, 0.3189]], "relaxed_in": "r²SCAN", "starting_structure": "a calculated one from the Alexandria database"}, "values": {"sites": {"Sn": {"isomer_shift_mm_per_s": 1.99, "quadrupole_splitting_mm_per_s": 0.61, "Vzz_1e21_V_per_m2": -7.27, "asymmetry": 0.2, "Vzz_axis": "along a"}}}, "ground_state": {"method": "r²SCAN", "program": "dft", "energy_above_hull_meV_per_atom": 64, "magnetic_order": "none"}, "notes_on_the_results": {"notes": ["By Löwdin's projections, Sn's valence shell holds 1.78 s and 4.39 p electrons, of which the p orbital along the axis of Vzz holds 1.50 electrons, and the two across it 1.45 each on average. These counts move charge from anions to cations, so they compare only between sites with like neighbours, and to about 0.03 electron. In our tests an imbalance of under 0.2 electron followed the gradient poorly. In a few test crystals an s electron was worth about +3.6 mm/s of shift, and a p electron −0.4.", "The remaining notes are on the crystal's structure and ground state.", "The crystal's relaxation began in space group C2/m with 11 atoms in the primitive cell, and ended within 0.03 Å of the higher symmetry of space group Immm."]}, "run_times": {"this_property": ["r²SCAN single point with electric field gradients, 2 runs (11 atoms): 11 s (384 k-points) and 16 s (800 k-points) on 16 vCPUs (AMD EPYC).", "r²SCAN single point (11 atoms, 384 k-points): 19 s on 16 vCPUs (AMD EPYC).", "Together these used 12 vCPU-minutes."]}}